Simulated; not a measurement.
{"formula": "SrLaO2At", "space_group": "P2_1/m", "property": "effective masses", "method": {"name": "r²SCAN+rVV10 without spin–orbit coupling or phonons, as the bare bands' conductivity masses, averaged over each edge's carriers at 300 K", "program": "The DFT code and BoltzTraP2 26.3.1", "known_error": "Without spin–orbit coupling, masses in compounds of Tl, Pb, Bi, Po or At can be far off, and in our tests on two lead chalcogenides were about four times the measured ones or more."}, "notes": ["A carrier's mass is the harmonic mean over directions.", "The distance to the next band is the least at one k-point, among the states within 0.1 eV of the edge.", "Spin–orbit coupling on its heavy atoms can change the masses markedly.", "The remaining notes are on the crystal's structure and ground state.", "Nearly all the compounds of At from which the hull is built are copies of like elements' compounds, so a missing competing phase is likelier than usual.", "Spin–orbit coupling, left out unless a result names it, is strong in At. In our r²SCAN tests it raised four astatides' formation energies by 0.2 eV per At atom, lowered KAtF₄'s by as much, and narrowed the astatides' gaps by up to 0.9 eV.", "The gap in r²SCAN+rVV10 is typically 20 to 30% too narrow, by our tests.", "With spin–orbit coupling a gap in r²SCAN+rVV10 is usually too narrow, so it needn't be nearer the real one than the gap without."], "values": {"electron_mass_mₑ": 0.33, "electron_masses_by_direction_mₑ": {"along c": 0.27, "along b": 0.28, "normal to the bc plane": 0.52}, "electron_density_of_states_mass_mₑ": 0.33, "effective_density_of_conduction_states_at_300_K_per_cm3": 4.8e+18, "conduction_bottom_at": "Γ", "distance_to_the_next_conduction_band_eV": 0.96, "hole_mass_mₑ": 1.8, "hole_masses_by_direction_mₑ": {"along b": 0.71, "at 5° from c": 4.7, "at 5° from the normal to the bc plane": 15}, "hole_density_of_states_mass_mₑ": 5.3, "effective_density_of_valence_states_at_300_K_per_cm3": 3.1e+20, "valence_top_at": "Γ", "distance_to_the_next_valence_band_eV": 0.01}, "structure": {"cell": {"a": 7.493, "b": 4.369, "c": 8.384, "beta": 105.73}, "sites": [["Sr", "2e", 0.1476, 0.25, 0.4156], ["La", "2e", 0.1441, 0.25, 0.904], ["O", "2e", 0.9817, 0.25, 0.1083], ["O", "2e", 0.9955, 0.25, 0.6378], ["At", "2e", 0.5442, 0.25, 0.2606]], "relaxed_in": "r²SCAN+rVV10", "starting_structure": "a guess, made by putting other elements into another crystal's structure, with its cell estimated from like compounds, by learned potentials and a fit to DFT's volumes"}, "ground_state": {"method": "r²SCAN+rVV10", "program": "dft", "energy_above_hull_meV_per_atom": 0, "magnetic_order": "none"}, "run_times": {"this_property": ["r²SCAN+rVV10 single point with band energies, 6 runs (10 atoms, 36 k-points): from 11 s (bands at 72 k-points) to 36 s (bands at 256 k-points) on 16 vCPUs (Intel Xeon), summing to 2.5 min.", "BoltzTraP2, band interpolation and Boltzmann transport (10 atoms, 6 bands, 646 irreducible k-points): 26 s on 4 vCPUs (AMD EPYC).", "Together these used 41 vCPU-minutes."]}}